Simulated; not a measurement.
{"formula": "ZrO2", "space_group": "P2_1/c", "property": "a dopant's or impurity's charge states, levels and formation energy", "of": {"defect": "Rh on Zr's site"}, "series": ["Guests on Zr's site in ZrO2 (P2_1/c)", "Rh on Zr's site in different crystals"], "results": {"r²SCAN": {"method": {"name": "r²SCAN supercell at one k-point, searched from several starting structures in PBEsol, with more supplied afterwards, corrected for its size, and set against HSE06's band edges, with the energies of the states that are stable or nearly so from a larger supercell of 144 atoms", "program": "VASP 6.6.1 for the supercells and the alignment of the band edges, and our DFT code for the host's permittivities, gap in HSE06 and competing phases, with our own scripts for the search, the relaxations and the size correction", "known_error": "As it's run here, against 33 measured levels of 4d and 5d metals on a site (21 in Si or Ge), this method was 0.18 eV off on average, or 14% of the gap (35% at worst), and mostly too high, where guessing mid-gap is 26% off. Any that it didn't find in the gap (5) count as at its edge. That passed our mark. The tests of the method as it's run here weren't blind: the calculation, and our rules for which values count, were refined after results on those cases had been seen, though nothing was fitted to them. Formation energies were checked only for 8 interstitial 3d metals in Si, and were 0.43 eV (16%) from measured ones on average, and mostly too low.", "formation_energies": "They are VASP's, all lowered by 0.04 eV, which is our DFT code's difference from it on single points at a charge of −1, each with its own elements. That is because VASP's PAW files here are lighter. At a charge of +4 the shifted energy still lies about 0.15 eV above our DFT code's."}, "values": {"host_band_gap_in_HSE06_eV": 5.21, "stable_charges": null, "transition_levels": [{"charges": "+3/+2", "above_valence_band_eV": null, "below_conduction_band_eV": null}, {"charges": "+2/+1", "above_valence_band_eV": 0.72, "below_conduction_band_eV": 4.49}, {"charges": "+1/0", "above_valence_band_eV": 1.29, "below_conduction_band_eV": 3.91}, {"charges": "0/-1", "above_valence_band_eV": 2.01, "below_conduction_band_eV": 3.2}, {"charges": "-1/-3", "above_valence_band_eV": 4.0, "below_conduction_band_eV": 1.21}, {"charges": "-3/-5", "above_valence_band_eV": 4.87, "below_conduction_band_eV": 0.34}], "formation_energy_with_fermi_level_at_valence_band_top_eV": {"+3": null, "+2": -0.28, "+1": 0.44, "0": 1.74, "-1": 3.75, "-2": 7.88, "-3": 11.75, "-4": 16.98, "-5": 21.48}, "formation_energy_with_fermi_level_in_mid_gap_eV": 1.14, "growth_for_these_energies": {"favours_the_defect": "most", "chemical_potentials_from_elements_at_0_K_eV": {"Rh": -0.32, "Zr": -8.68}, "in_equilibrium_with": ["solid RhO₂ from the Materials Project"]}, "unpaired_electrons": {"+3": null, "+2": 3, "+1": 2, "0": 1, "-1": 0, "-3": 0, "-5": 0}, "capture_of_a_carrier": {"charge_before": 0, "captures": "electron", "zero_phonon_line_eV": 3.2, "relaxation_energy_eV": 0.72, "mean_phonon_energy_meV": 67, "huang_rhys_factor": 10.9, "classical_barrier_to_nonradiative_capture_eV": 2.12, "emission_peak_if_radiative_eV": 2.48, "emission_width_at_300_K_eV": 0.56}}, "bader_charges": {"method": "Bader's partition of r²SCAN's density in our DFT code, on VASP's structures and spins, in units of e. They are usually much smaller than formal charges.", "by_the_cell's_charge": {"+4": {"guest": 1.98, "atom_that_it_replaces": 2.69, "nearest_neighbours": [{"element": "O", "count": 6, "mean_charge": -0.97, "in_the_perfect_crystal": -1.34}]}, "+2": {"guest": 1.99, "atom_that_it_replaces": 2.69, "nearest_neighbours": [{"element": "O", "count": 6, "mean_charge": -1.07, "in_the_perfect_crystal": -1.34}]}, "+1": {"guest": 1.83, "atom_that_it_replaces": 2.69, "nearest_neighbours": [{"element": "O", "count": 6, "mean_charge": -1.14, "in_the_perfect_crystal": -1.34}]}, "0": {"guest": 1.68, "atom_that_it_replaces": 2.69, "nearest_neighbours": [{"element": "O", "count": 6, "mean_charge": -1.2, "in_the_perfect_crystal": -1.34}]}, "−1": {"guest": 1.41, "atom_that_it_replaces": 2.69, "nearest_neighbours": [{"element": "O", "count": 6, "mean_charge": -1.24, "in_the_perfect_crystal": -1.34}]}, "−3": {"guest": 0.64, "atom_that_it_replaces": 2.69, "nearest_neighbours": [{"element": "O", "count": 4, "mean_charge": -1.26, "in_the_perfect_crystal": -1.34}]}, "−5": {"guest": -0.2, "atom_that_it_replaces": 2.69, "nearest_neighbours": [{"element": "O", "count": 2, "mean_charge": -1.28, "in_the_perfect_crystal": -1.34}]}}}, "second_code": {"method": "Our DFT code repeated the stable states in r²SCAN as single points on VASP's structures and spins, with its own PAW files and its own energies of the elements. It then searched each for a lower electronic state, with the spin free and the atoms held. The structures, the band edges, any change in a larger supercell and any hydrogen-like estimate are taken from the first calculation, so those aren't checked.", "levels_above_valence_band": {"(+2/+1)": {"VASP_eV": 0.72, "dft_eV": 0.76, "difference_as_percent_of_the_gap": 0.8}, "(+1/0)": {"VASP_eV": 1.29, "dft_eV": 1.31, "difference_as_percent_of_the_gap": 0.3}, "(0/−1)": {"VASP_eV": 2.01, "dft_eV": 2.04, "difference_as_percent_of_the_gap": 0.5}, "(−1/−3)": {"VASP_eV": 4.0, "dft_eV": 3.99, "difference_as_percent_of_the_gap": -0.2}, "(−3/−5)": {"VASP_eV": 4.87, "dft_eV": 4.86, "difference_as_percent_of_the_gap": -0.2}}, "formation_energy_from_the_elements_in_mid_gap": {"VASP_eV": 9.54, "dft_eV": 9.5, "difference_as_percent": -0.5}, "search_by_charge": {"+4": "It found no state more than 0.05 eV lower.", "+2": "It found no state more than 0.05 eV lower.", "+1": "It found no state more than 0.05 eV lower.", "0": "It found no state more than 0.05 eV lower.", "−1": "It found no state more than 0.05 eV lower.", "−3": "It found no state more than 0.05 eV lower.", "−5": "It found no state more than 0.05 eV lower."}}, "g0w0": {"method": "Our DFT code ran G₀W₀ from r²SCAN, without spin–orbit coupling, on the host's own cell, with a k-mesh of 3×3×3, and on the defect's closed shells, with the supercell's 72 sites and one k-point. A closed shell's quasiparticle gives the level with the atoms held, and our own code corrects that for the cell's size, taking its charge as a point. VASP's energy of the relaxation that follows is added where an electron leaves, and subtracted where one arrives. A level that takes several electrons at once is the mean of its steps. These levels weren't converged in the cell's size or checked against measurements, and a d or f level can depend strongly on the functional from which G₀W₀ starts.", "host's_gap_eV": 5.5, "levels": {"(0/−1)": {"r²SCAN's_level_as_percent_of_HSE06's_gap": 39, "G₀W₀'s_level_above_its_valence_band_eV": 2.0, "as_percent_of_its_gap": 36, "steps": [{"from_charge": -1, "to_charge": 0, "G₀W₀'s_level_with_the_atoms_held_eV": 1.33, "r²SCAN's_relaxation_energy_eV": 0.65, "change_in_a_larger_supercell_eV": 0.02}]}, "(−1/−3)": {"r²SCAN's_level_as_percent_of_HSE06's_gap": 77, "G₀W₀'s_level_above_its_valence_band_eV": 4.19, "as_percent_of_its_gap": 76, "steps": [{"from_charge": -1, "to_charge": -2, "G₀W₀'s_level_with_the_atoms_held_eV": 5.23, "r²SCAN's_relaxation_energy_eV": 0.98, "change_in_a_larger_supercell_eV": 0.02}, {"from_charge": -3, "to_charge": -2, "G₀W₀'s_level_with_the_atoms_held_eV": 3.17, "r²SCAN's_relaxation_energy_eV": 0.88, "change_in_a_larger_supercell_eV": 0.05}]}}}}, "HSE06": {"method": {"name": "HSE06 supercell at one k-point, with the atoms relaxed from where r²SCAN left them after a search in PBEsol, and also from where the other hybrid did, and from the structures that were supplied afterwards, and corrected for its size, with r²SCAN's changes of energy in a larger supercell of 144 atoms", "program": "Our DFT code, after the semilocal runs in VASP 6.6.1, with our own scripts for the search, the relaxations and the size correction", "known_error": "As it's run here, against 33 measured levels of 4d and 5d metals on a site (21 in Si or Ge), this method was 0.12 eV off on average, or 10% of the gap (32% at worst), and mostly too high, where guessing mid-gap is 26% off. Any that it didn't find in the gap (6) count as at its edge. That passed our mark. The tests of the method as it's run here weren't blind: the calculation, and our rules for which values count, were refined after results on those cases had been seen, though nothing was fitted to them."}, "values": {"host_band_gap_eV": 5.29, "stable_charges": null, "transition_levels": [{"charges": "+1/0", "above_valence_band_eV": 1.05, "below_conduction_band_eV": 4.24}, {"charges": "0/-1", "above_valence_band_eV": 1.8, "below_conduction_band_eV": 3.49}, {"charges": "-1/-2", "above_valence_band_eV": 4.0, "below_conduction_band_eV": 1.28}, {"charges": "-2/-3", "above_valence_band_eV": 4.07, "below_conduction_band_eV": 1.21}, {"charges": "-3/-5", "above_valence_band_eV": 5.06, "below_conduction_band_eV": 0.22}], "capture_of_a_carrier": {"charge_before": 0, "captures": "electron", "zero_phonon_line_eV": 3.49, "relaxation_energy_eV": 0.8, "mean_phonon_energy_meV": 75, "huang_rhys_factor": 10.6, "classical_barrier_to_nonradiative_capture_eV": 2.26, "emission_peak_if_radiative_eV": 2.69, "emission_width_at_300_K_eV": 0.61}}}, "DD-RSH-CAM": {"method": {"name": "DD-RSH-CAM supercell at one k-point, with the atoms relaxed from where r²SCAN left them after a search in PBEsol, and from the structures that were supplied afterwards, and corrected for its size, with r²SCAN's changes of energy in a larger supercell of 144 atoms", "program": "Our DFT code, after the semilocal runs in VASP 6.6.1, with our own scripts for the search, the relaxations and the size correction", "known_error": "As it's run here, against 31 measured levels of 4d and 5d metals on a site (21 in Si or Ge), this method was 0.17 eV off on average, or 13% of the gap (32% at worst), and mostly too high, where guessing mid-gap is 25% off. Any that it didn't find in the gap (6) count as at its edge. That passed our mark. It gave no value for 2 more. The tests of the method as it's run here weren't blind: the calculation, and our rules for which values count, were refined after results on those cases had been seen, though nothing was fitted to them."}, "values": {"host_band_gap_eV": 6.33, "stable_charges": null, "transition_levels": [{"charges": "+1/0", "above_valence_band_eV": 1.7, "below_conduction_band_eV": 4.63}, {"charges": "0/-1", "above_valence_band_eV": 2.24, "below_conduction_band_eV": 4.09}, {"charges": "-1/-2", "above_valence_band_eV": 4.42, "below_conduction_band_eV": 1.91}, {"charges": "-2/-3", "above_valence_band_eV": 4.98, "below_conduction_band_eV": 1.35}, {"charges": "-3/-5", "above_valence_band_eV": 5.89, "below_conduction_band_eV": 0.44}], "capture_of_a_carrier": {"charge_before": 0, "captures": "electron", "zero_phonon_line_eV": 4.09, "relaxation_energy_eV": 0.87, "mean_phonon_energy_meV": 78, "huang_rhys_factor": 11.1, "classical_barrier_to_nonradiative_capture_eV": 3.0, "emission_peak_if_radiative_eV": 3.22, "emission_width_at_300_K_eV": 0.64}}}}, "agreement": "This defect has no settled list of stable charges in r²SCAN, HSE06 or DD-RSH-CAM, so the functionals aren't compared on those, or on whether it has donor or acceptor levels. Of the levels that can be compared, (+1/0) differs most: r²SCAN, HSE06 and DD-RSH-CAM put it 25%, 20% and 27% of the way up their gaps, and differ by 7% of the gap. Levels that aren't settled in r²SCAN are left out of this comparison, and may differ more. These results aren't independent: they share the structures that were supplied, the hybrids otherwise start from r²SCAN's structures and spins, or from each other's, and try no other charge, and r²SCAN takes HSE06's band edges. At a charge of +5 their spins differ, with a net moment of 0 μB in r²SCAN, 2 μB in HSE06 and 6 μB in DD-RSH-CAM.", "formation_energy_from_the_elements_in_mid_gap": {"about": "The guest comes from its element at 0 K, and any atom that it replaces returns to its own, so no compound limits their chemical potentials. The Fermi level is in the middle of HSE06's gap, and each method has its own lowest charge there. The elements have r²SCAN's structures and magnetic orders in each method, but for weak moments and moves worth under 0.05 eV, and any change that r²SCAN found in a larger supercell is added in each. Unless it's noted otherwise, the r²SCAN and rev-vdW-DF2 values are VASP's, shifted by our DFT code's difference from it on single points in r²SCAN. The HSE06 value comes from the same code and supercells as its levels, with no dispersion forces. The rev-vdW-DF2 value comes from single points in VASP on r²SCAN's structures and spins, at each charge within 0.5 eV of the lowest in r²SCAN. HSE06's and rev-vdW-DF2's formation energies haven't been checked against measurements. HSE06's value rests on elemental Rh and Zr, and a hybrid is poorly suited to a metal with partly filled d bands.", "r²SCAN": {"program": "VASP, shifted towards our DFT code", "charge": -1, "energy_eV": 9.5}, "HSE06": {"program": "our DFT code", "charge": -1, "energy_eV": 9.09, "by_charge_with_fermi_level_at_valence_band_top_eV": {"+1": 8.89, "0": 9.94, "−1": 11.73, "−2": 15.74, "−3": 19.81, "−5": 29.94}}, "rev-vdW-DF2": {"program": "VASP, shifted towards our DFT code", "charge": -1, "energy_eV": 9.23}, "agreement": {"on_the_sign": "they agree", "spread_eV": 0.41, "spread_as_percent_of_the_mean_size": 4}}, "explaining_quantities": {"about": "These are for the first supercell, and the charges that came out stable, except those whose energy is only an estimate. Each functional relaxes from the last one's structure, and stops once it's predicted to gain under 8 meV more (16 in r²SCAN, after its first step), so distances may be a few hundredths of an Å off its own minimum, or still the last one's. One k-point can split bonds that should be equal, by as much as 6% for a soft centre in a narrow gap, and so a splitting of that size doesn't show a real distortion. A guest's move off its site may be false too. Orbitals are Kohn–Sham ones at the supercell's one k-point, which misses the band edges, and count from that functional's own valence-band top with no correction for the cell's charge, so they aren't transition levels. The nearest atoms needn't all be bonded.", "host_band_edges_on_r²SCAN's_structure_with_the_mean_potentials_aligned": {"r²SCAN": {"valence_band_top_eV": 0.0, "conduction_band_bottom_eV": 4.15}, "HSE06": {"valence_band_top_eV": -0.7, "conduction_band_bottom_eV": 4.51}}, "host_static_permittivity_in_r²SCAN_principal_values": [16.5, 21.0, 22.8], "r²SCAN": {"moments_and_shares": "within VASP's atomic spheres", "nearest_atoms_of_the_replaced_atom_Å": {"O": [2.06, 2.07, 2.15, 2.16, 2.17, 2.26, 2.26]}, "by_charge": {"+4": {"is_settled": false, "nearest_atoms_Å": {"O": [1.87, 1.92, 1.94, 1.95, 1.96, 1.99, 2.7]}, "guest_off_its_site_Å": 0.45, "largest_move_of_a_host_atom_Å": 1.02, "the_cell's_moment_μB": 3, "moment_on_the_guest_μB": 1.29, "highest_filled_orbital": {"eV": -0.11, "percent_on_the_guest": 4}, "lowest_empty_orbital": {"eV": 0.32, "percent_on_the_guest": 45}}, "+2": {"is_settled": false, "nearest_atoms_Å": {"O": [1.86, 1.9, 1.95, 1.99, 2.03, 2.05, 2.88]}, "guest_off_its_site_Å": 0.28, "largest_move_of_a_host_atom_Å": 0.36, "the_cell's_moment_μB": 3, "moment_on_the_guest_μB": 1.42, "highest_filled_orbital": {"eV": -0.01, "percent_on_the_guest": 0}, "lowest_empty_orbital": {"eV": 0.42, "percent_on_the_guest": 51}}, "+1": {"is_settled": false, "no_atom_moved_in_this_functional": true, "nearest_atoms_Å": {"O": [1.91, 1.94, 1.95, 2.07, 2.08, 2.15, 2.68]}, "guest_off_its_site_Å": 0.22, "largest_move_of_a_host_atom_Å": 0.22, "the_cell's_moment_μB": 2, "moment_on_the_guest_μB": 1.15, "highest_filled_orbital": {"eV": 0.19, "percent_on_the_guest": 49}, "lowest_empty_orbital": {"eV": 0.7, "percent_on_the_guest": 58}}, "0": {"is_settled": false, "no_atom_moved_in_this_functional": true, "nearest_atoms_Å": {"O": [1.94, 1.97, 2.05, 2.07, 2.11, 2.17, 2.65]}, "guest_off_its_site_Å": 0.22, "largest_move_of_a_host_atom_Å": 0.19, "the_cell's_moment_μB": 1, "moment_on_the_guest_μB": 0.73, "highest_filled_orbital": {"eV": 0.6, "percent_on_the_guest": 60}, "lowest_empty_orbital": {"eV": 1.28, "percent_on_the_guest": 70}}, "-1": {"is_settled": false, "no_atom_moved_in_this_functional": true, "nearest_atoms_Å": {"O": [1.98, 1.98, 2.07, 2.09, 2.15, 2.22, 2.88]}, "guest_off_its_site_Å": 0.31, "largest_move_of_a_host_atom_Å": 0.33, "the_cell's_moment_μB": 0, "highest_filled_orbital": {"eV": 1.27, "percent_on_the_guest": 75}, "lowest_empty_orbital": {"eV": 3.65, "percent_on_the_guest": 58}}, "-3": {"is_settled": false, "nearest_atoms_Å": {"O": [1.99, 2.03, 2.07, 2.09, 3.09], "Zr": [2.72, 2.98]}, "guest_off_its_site_Å": 0.89, "largest_move_of_a_host_atom_Å": 0.33, "the_cell's_moment_μB": 0, "highest_filled_orbital": {"eV": 2.49, "percent_on_the_guest": 88}, "lowest_empty_orbital": {"eV": 4.37, "percent_on_the_guest": 2}}, "-5": {"is_settled": false, "nearest_atoms_Å": {"O": [2.0, 2.1, 2.51, 2.76], "Zr": [2.53, 2.72, 2.85]}, "guest_off_its_site_Å": 1.19, "largest_move_of_a_host_atom_Å": 1.93, "the_cell's_moment_μB": 0, "highest_filled_orbital": {"eV": 2.41, "percent_on_the_guest": 80}, "lowest_empty_orbital": {"eV": 4.37, "percent_on_the_guest": 1}}}}, "HSE06": {"moments_and_shares": "Hirshfeld's and Voronoi's, in our DFT code", "nearest_atoms_of_the_replaced_atom_Å": {"O": [2.06, 2.06, 2.15, 2.15, 2.17, 2.26, 2.27]}, "by_charge": {"+3": {"is_settled": false, "nearest_atoms_Å": {"O": [1.81, 1.96, 1.96, 1.97, 1.97, 2.0, 2.68]}, "guest_off_its_site_Å": 0.43, "largest_move_of_a_host_atom_Å": 1.04, "the_cell's_moment_μB": 2, "moment_on_the_guest_μB": 1.05, "highest_filled_orbital": {"eV": -0.02, "percent_on_the_guest": 19}, "lowest_empty_orbital": {"eV": 2.06, "percent_on_the_guest": 47}}, "+1": {"is_settled": false, "nearest_atoms_Å": {"O": [1.82, 1.91, 1.91, 2.06, 2.09, 2.12, 2.91]}, "guest_off_its_site_Å": 0.31, "largest_move_of_a_host_atom_Å": 0.38, "the_cell's_moment_μB": 2, "moment_on_the_guest_μB": 1.12, "highest_filled_orbital": {"eV": 0.01, "percent_on_the_guest": 7}, "lowest_empty_orbital": {"eV": 1.95, "percent_on_the_guest": 54}}, "0": {"is_settled": false, "nearest_atoms_Å": {"O": [1.91, 1.95, 2.04, 2.07, 2.07, 2.17, 2.75]}, "guest_off_its_site_Å": 0.25, "largest_move_of_a_host_atom_Å": 0.26, "the_cell's_moment_μB": 1, "moment_on_the_guest_μB": 0.74, "highest_filled_orbital": {"eV": 0.33, "percent_on_the_guest": 41}, "lowest_empty_orbital": {"eV": 2.51, "percent_on_the_guest": 65}}, "-1": {"is_settled": false, "nearest_atoms_Å": {"O": [1.97, 1.98, 2.08, 2.1, 2.15, 2.23, 2.88]}, "guest_off_its_site_Å": 0.3, "largest_move_of_a_host_atom_Å": 0.34, "the_cell's_moment_μB": 0, "highest_filled_orbital": {"eV": 0.92, "percent_on_the_guest": 61}, "lowest_empty_orbital": {"eV": 4.88, "percent_on_the_guest": 47}}, "-2": {"is_settled": false, "nearest_atoms_Å": {"O": [2.0, 2.05, 2.18, 2.3, 2.3, 2.34, 2.89]}, "guest_off_its_site_Å": 0.34, "largest_move_of_a_host_atom_Å": 0.31, "the_cell's_moment_μB": 1, "moment_on_the_guest_μB": 0.8, "highest_filled_orbital": {"eV": 2.54, "percent_on_the_guest": 58}, "lowest_empty_orbital": {"eV": 5.32, "percent_on_the_guest": 45}}, "-3": {"is_settled": false, "nearest_atoms_Å": {"O": [1.99, 2.04, 2.06, 2.1, 3.09], "Zr": [2.72, 2.99]}, "guest_off_its_site_Å": 0.9, "largest_move_of_a_host_atom_Å": 0.34, "the_cell's_moment_μB": 0, "highest_filled_orbital": {"eV": 2.6, "percent_on_the_guest": 78}, "lowest_empty_orbital": {"eV": 5.5, "percent_on_the_guest": 1}}, "-5": {"is_settled": false, "nearest_atoms_Å": {"O": [1.99, 2.08, 2.48, 2.83], "Zr": [2.53, 2.7, 2.85]}, "guest_off_its_site_Å": 1.21, "largest_move_of_a_host_atom_Å": 1.92, "the_cell's_moment_μB": 0, "highest_filled_orbital": {"eV": 2.59, "percent_on_the_guest": 60}, "lowest_empty_orbital": {"eV": 5.5, "percent_on_the_guest": 1}}}}, "DD-RSH-CAM": {"moments_and_shares": "Hirshfeld's and Voronoi's, in our DFT code", "nearest_atoms_of_the_replaced_atom_Å": {"O": [2.05, 2.07, 2.14, 2.14, 2.16, 2.27, 2.29]}, "by_charge": {"+5": {"is_settled": false, "nearest_atoms_Å": {"O": [1.84, 1.93, 1.95, 1.98, 2.0, 2.01, 2.92]}, "guest_off_its_site_Å": 0.33, "largest_move_of_a_host_atom_Å": 0.4, "the_cell's_moment_μB": 6, "moment_on_the_guest_μB": 0.99, "highest_filled_orbital": {"eV": 0.05, "percent_on_the_guest": 12}, "lowest_empty_orbital": {"eV": 3.36, "percent_on_the_guest": 17}}, "+3": {"is_settled": false, "nearest_atoms_Å": {"O": [1.85, 1.93, 1.95, 1.97, 1.98, 1.99, 2.68]}, "guest_off_its_site_Å": 0.44, "largest_move_of_a_host_atom_Å": 1.07, "the_cell's_moment_μB": 2, "moment_on_the_guest_μB": 0.91, "highest_filled_orbital": {"eV": -0.04, "percent_on_the_guest": 14}, "lowest_empty_orbital": {"eV": 3.41, "percent_on_the_guest": 22}}, "+1": {"is_settled": false, "nearest_atoms_Å": {"O": [1.92, 1.95, 2.01, 2.01, 2.03, 2.04, 2.88]}, "guest_off_its_site_Å": 0.33, "largest_move_of_a_host_atom_Å": 0.32, "the_cell's_moment_μB": 2, "moment_on_the_guest_μB": 0.85, "highest_filled_orbital": {"eV": 0.06, "percent_on_the_guest": 17}, "lowest_empty_orbital": {"eV": 3.55, "percent_on_the_guest": 54}}, "0": {"is_settled": false, "nearest_atoms_Å": {"O": [1.9, 1.94, 2.03, 2.06, 2.06, 2.17, 2.8]}, "guest_off_its_site_Å": 0.26, "largest_move_of_a_host_atom_Å": 0.29, "the_cell's_moment_μB": 1, "moment_on_the_guest_μB": 0.81, "highest_filled_orbital": {"eV": 0.12, "percent_on_the_guest": 31}, "lowest_empty_orbital": {"eV": 3.77, "percent_on_the_guest": 67}}, "-1": {"is_settled": false, "nearest_atoms_Å": {"O": [1.96, 1.98, 2.09, 2.1, 2.14, 2.23, 2.9]}, "guest_off_its_site_Å": 0.31, "largest_move_of_a_host_atom_Å": 0.34, "the_cell's_moment_μB": 0, "highest_filled_orbital": {"eV": 0.6, "percent_on_the_guest": 53}, "lowest_empty_orbital": {"eV": 6.02, "percent_on_the_guest": 44}}, "-2": {"is_settled": false, "nearest_atoms_Å": {"O": [2.01, 2.04, 2.18, 2.33, 2.33, 2.33, 2.9]}, "guest_off_its_site_Å": 0.34, "largest_move_of_a_host_atom_Å": 0.31, "the_cell's_moment_μB": 1, "moment_on_the_guest_μB": 0.84, "highest_filled_orbital": {"eV": 2.16, "percent_on_the_guest": 55}, "lowest_empty_orbital": {"eV": 6.49, "percent_on_the_guest": 20}}, "-3": {"is_settled": false, "nearest_atoms_Å": {"O": [2.0, 2.04, 2.07, 2.13, 3.11], "Zr": [2.74, 3.0]}, "guest_off_its_site_Å": 0.9, "largest_move_of_a_host_atom_Å": 0.36, "the_cell's_moment_μB": 0, "highest_filled_orbital": {"eV": 2.79, "percent_on_the_guest": 79}, "lowest_empty_orbital": {"eV": 6.54, "percent_on_the_guest": 0}}, "-5": {"is_settled": false, "nearest_atoms_Å": {"O": [1.98, 2.07, 2.47, 2.89], "Zr": [2.55, 2.69, 2.86]}, "guest_off_its_site_Å": 1.22, "largest_move_of_a_host_atom_Å": 1.94, "the_cell's_moment_μB": 0, "highest_filled_orbital": {"eV": 2.91, "percent_on_the_guest": 55}, "lowest_empty_orbital": {"eV": 6.52, "percent_on_the_guest": 1}}}}}, "structure": {"host": {"relaxed_in": "r²SCAN", "relaxed_by": "our DFT code", "cell": {"a": 5.153, "b": 5.225, "c": 5.33, "beta": 99.41}, "sites": [["Zr", "4e", 0.2239, 0.0421, 0.2903], ["O", "4e", 0.0504, 0.7427, 0.5221], ["O", "4e", 0.4311, 0.167, 0.6554]], "starting_structure": "a measured one from the Crystallography Open Database"}, "defect_in_r²SCAN": {"supercell_vectors_Å": [[6.014, -5.225, -5.27], [6.014, 5.225, -5.27], [3.43, 0.0, 10.51]], "the_16_nearest_atoms_from_the_guest_by_charge_Å": {"+4, not settled": [["O", 1.67, -0.83, -0.05], ["O", -0.94, -1.35, 0.99], ["O", 0.84, 0.91, 1.49], ["O", -0.63, -1.01, -1.54], ["O", 0.36, 1.48, -1.23], ["O", -1.48, 1.2, 0.57], ["O", -0.89, 1.51, -2.05], ["Zr", -2.61, -0.18, 1.94], ["Zr", 2.67, -0.16, 1.95], ["Zr", -2.17, -2.4, -0.71], ["O", 1.41, -1.65, 2.57], ["Zr", -0.32, 2.52, 2.31], ["O", -3.36, -0.94, 0.11], ["Zr", -2.14, 2.95, -0.76], ["Zr", -0.25, -2.88, 2.36], ["O", 2.23, -1.61, -2.58]], "+2, not settled": [["O", 1.56, -1.02, 0.08], ["O", 0.91, 1.41, -0.89], ["O", 0.67, 0.7, 1.69], ["O", -0.71, -1.11, -1.5], ["O", -1.55, 1.14, 0.64], ["O", -1.09, -1.41, 1.0], ["O", -1.4, 1.39, -2.1], ["Zr", 2.49, -0.34, 2.04], ["Zr", -0.53, 2.33, 2.37], ["Zr", -2.31, -2.47, -0.65], ["Zr", -2.81, -0.38, 2.0], ["O", 1.23, -1.83, 2.67], ["Zr", -2.31, 2.72, -0.72], ["O", -3.52, -1.02, 0.13], ["O", 3.43, 1.2, 0.73], ["O", 2.06, -1.81, -2.52]], "+1, not settled": [["O", 1.59, -1.05, 0.1], ["O", 0.98, 1.44, -0.86], ["O", 0.68, 0.7, 1.69], ["O", -1.09, -1.45, 1.02], ["O", -1.59, 1.12, 0.74], ["O", -0.71, -1.31, -1.55], ["O", -1.35, 1.23, -1.97], ["Zr", 2.48, -0.39, 2.04], ["Zr", -0.53, 2.27, 2.42], ["Zr", -2.28, -2.5, -0.62], ["Zr", -2.78, -0.4, 2.03], ["O", 1.23, -1.88, 2.71], ["Zr", -2.3, 2.65, -0.64], ["Zr", 0.29, 2.22, -2.85], ["O", -3.52, -1.07, 0.15], ["O", 3.48, 1.16, 0.78]], "0, not settled": [["O", 1.66, -1.01, 0.08], ["O", 0.72, 0.76, 1.66], ["O", 1.07, 1.51, -0.89], ["O", -1.08, -1.45, 1.02], ["O", -1.6, 1.14, 0.77], ["O", -0.7, -1.31, -1.58], ["O", -1.31, 1.23, -1.94], ["Zr", 2.48, -0.36, 2.01], ["Zr", -0.5, 2.27, 2.42], ["Zr", -2.25, -2.48, -0.63], ["Zr", -2.73, -0.37, 2.03], ["O", 1.25, -1.85, 2.72], ["Zr", -2.26, 2.66, -0.63], ["Zr", 0.35, 2.21, -2.81], ["O", -3.49, -1.04, 0.14], ["Zr", -1.84, -0.33, -3.24]], "-1, not settled": [["O", 1.72, -0.99, 0.01], ["O", 0.71, 0.79, 1.67], ["O", -1.12, -1.45, 0.97], ["O", 1.02, 1.56, -0.95], ["O", -1.66, 1.19, 0.69], ["O", -0.74, -1.26, -1.67], ["O", -1.4, 1.35, -2.13], ["Zr", 2.44, -0.34, 1.92], ["Zr", -0.52, 2.29, 2.33], ["Zr", -2.75, -0.33, 1.95], ["Zr", -2.27, -2.42, -0.71], ["O", 1.22, -1.83, 2.65], ["Zr", -2.27, 2.68, -0.71], ["O", -3.52, -1.0, 0.06], ["Zr", 0.32, 2.24, -2.88], ["O", 3.51, 1.23, 0.7]], "-3, not settled": [["O", 0.93, 1.74, 0.27], ["O", -1.0, -1.66, -0.62], ["O", -1.55, 1.11, -0.81], ["O", 1.57, -0.97, 0.99], ["Zr", 0.24, 2.12, -1.68], ["Zr", -2.0, -0.44, -2.16], ["O", 1.5, 0.75, -2.6], ["O", 0.47, 0.66, 2.99], ["O", -1.48, -1.69, 2.15], ["O", -2.06, 1.27, 2.03], ["O", 1.97, -2.03, -1.56], ["Zr", 0.19, -3.06, -1.78], ["Zr", -2.44, 2.56, 0.5], ["O", -0.43, -1.56, -3.21], ["Zr", -2.49, -2.59, 0.47], ["Zr", 2.12, -0.38, 2.97]], "-5, not settled": [["O", 1.15, 0.51, 1.56], ["O", -1.5, -0.01, -1.47], ["O", -2.0, 0.05, 1.51], ["Zr", 0.23, 1.02, -2.31], ["Zr", -2.33, 1.41, -0.06], ["O", 1.61, -2.15, 0.63], ["Zr", 2.49, 1.4, 0.05], ["O", -0.9, 2.72, -1.1], ["O", -0.99, -2.69, -1.19], ["Zr", -0.56, 0.99, 2.95], ["O", -1.27, 2.58, 1.56], ["Zr", 1.87, -1.37, 2.44], ["O", 1.42, -0.48, -3.04], ["O", 1.89, 2.09, -1.9], ["O", 0.05, -0.95, 3.27], ["O", 1.51, 3.11, 0.63]]}}}, "notes": {"on all the methods": ["Charges from +5 to −5 were calculated, in a supercell of 72 atoms whose images lie 9.6 Å apart. There, at one mean-value k-point, away from Γ, VASP relaxed 241 defect structures with PBEsol, and then, with r²SCAN, the best at each charge that the defect held. A relaxation stops, often at its first step in the second functional, once it is predicted to gain under 4 meV more in the first or 8 meV in the second (16 after its first step), and that gain is counted. One that runs out of steps may have up to 50 meV left. The size correction (after Kumagai and Oba) uses a static permittivity of 17 to 23 by axis. Of the structures in PBEsol, 100 began from random distortions, at charges of +5, +4, +3, +2, +1, 0, −1, −2, −3, −4 and −5, and 40 of these came to no usable end. Where PBEsol left other forms near the best there, the lowest few were relaxed in r²SCAN too. Last, six in PBEsol began from the best structure of a nearby charge. That stage, with its finds carried to nearby charges, lowered the first supercell's own state by 0.19 eV at −4. Since the first supercell's size can decide between close structures, three more of them, at charges of +1, 0 and −5, were relaxed in r²SCAN in a larger one too. No clearly lower state came of that. After all that, one more structure was supplied, since other runs of ours suggested a lower state or a further stable charge. At −5 there was one from a separate search of ours for the same defect, in r²SCAN and HSE06, whose moves of the atoms were copied from a wider supercell. That one was relaxed in r²SCAN in the first supercell and, if it was sound there, in the larger one, which decides. That lowered r²SCAN's own state by 0.38 eV at −5. No such find was supplied at other charges, whose changes in the larger supercell stay as they were.", "Only the nearest neighbours are listed, so longer bonds may be left out.", "Every value leaves out spin–orbit coupling, which in r²SCAN hardly changes the host's gap.", "The host was relaxed with its symmetry kept. On a coarser k-mesh that both codes took, VASP's gap with the supercell's PAW files differs from our DFT code's in HSE06 by +0.003 eV (+0.1%), and in DD-RSH-CAM by +0.014 eV (+0.2%).", "DD-RSH-CAM's share of exact exchange comes from the electronic permittivity in r²SCAN, and wasn't made self-consistent. Fitted to the screening in the random-phase approximation on r²SCAN's bands, its inverse range is 1.47 Å⁻¹.", "The search can still miss a lower structure. In 91 settled defects of a random sample, twelve further random starting structures at each charge that they held lowered the least energy at some Fermi level by over 0.1 eV in 11, in r²SCAN's first supercell. The median of those falls was 0.4 eV (17% of the gap), and the largest 1.9 eV. Counting unstable charges too, 27 of 424 states fell by over 0.1 eV. This record's values include no such further random structures.", "At a charge of −4, the stage with random starts replaced the search's earlier state, for a gain of under 0.5 eV. That earlier state didn't go on to any larger supercell or hybrid, where it could be the lower. ", "To scale any error here, 0.1 eV is 1.9% of this crystal's gap in HSE06. The tests and other runs of ours that the methods' notes cite mostly used earlier builds of the programs."], "on r²SCAN": ["At a charge of +5, HSE06's search found another spin lower, by up to 0.74 eV. That may not have been run or counted in r²SCAN, so its energy there may be too high, and a level wrong or missing.", "Aligned by the mean electrostatic potential, HSE06's valence-band top lies 0.70 eV below r²SCAN's, and its conduction-band bottom 0.36 eV above r²SCAN's, whose gap is 4.15 eV with the supercell's settings. Unless it is said below, a deep level stays put while those edges move, so its depth changes by that edge's shift.", "With r²SCAN, VASP also relaxed the states that are stable or nearly so in a larger supercell, of 144 atoms whose images lie 12.5 Å apart, and corrected them likewise. That changed their energies by +0.23 eV at +4, +0.15 eV at +3, +0.06 eV at +2, 0.00 eV at +1, +0.02 eV at 0, +0.04 eV at −1, +0.06 eV at −2, +0.12 eV at −3, +0.07 eV at −4 and +0.18 eV at −5. The results include those changes, while the structures and the relaxation that follows a capture are the first cell's. Any other charge takes the change of the nearest one that was repeated. Counting from the valence-band top, the first cell alone gave (+4/+2) at 0.36 eV; (+2/+1) at 0.78 eV; (+1/0) at 1.28 eV; (0/−1) at 1.99 eV; (−1/−3) at 3.97 eV; (−3/−5) at 4.83 eV. Not all of that is settled.", "The level (−1/−3) takes more than one electron at once (negative U), and there the charge −2 lies 0.13 eV higher. The level (−3/−5) takes more than one electron at once (negative U), and there the charge −4 lies 0.37 eV higher.", "At a charge of −1, it has 6 O at 1.98 to 2.22 Å, where Zr had 7 O at 2.05 to 2.27 Å (of which 1 O is now 2.88 Å away), and lies 0.3 Å off the site. At a charge of 0, with one unpaired electron and 73% of the atoms' spin on one Rh, it has 6 O at 1.94 to 2.17 Å, where Zr had 7 O at 2.05 to 2.27 Å (of which 1 O is now 2.65 Å away). At a charge of +1, with two unpaired electrons and 59% of the atoms' spin on one Rh, it has 6 O at 1.91 to 2.15 Å, where Zr had 7 O at 2.05 to 2.27 Å (of which 1 O is now 2.68 Å away). At a charge of −3, it has 4 O at 1.99 to 2.09 Å, where Zr had 7 O at 2.05 to 2.27 Å (of which 3 O are now 3.10 to 3.16 Å away), and lies 0.9 Å off the site. At a charge of +2, with three unpaired electrons and 50% of the atoms' spin on one Rh, it has 6 O at 1.86 to 2.05 Å, where Zr had 7 O at 2.05 to 2.27 Å (of which 1 O is now 2.88 Å away), and lies 0.3 Å off the site.", "At a charge of +5 it or the atoms near it can rearrange, but the best such structure that was found misses being stable by 0.43 eV where it comes nearest: it has 6 O at 1.84 to 2.01 Å, where Zr had 7 O at 2.05 to 2.27 Å (of which 1 O is now 2.66 Å away), and lies 0.5 Å off the site, and one O atom has moved 1.0 Å off its site, and two O have formed a bond of 1.49 Å.", "At a charge of 0 the defect can capture an electron from the conduction-band bottom, which frees 3.20 eV. The atoms then move, by 1.5 amu^½ Å in mass-weighted distance, and give 0.72 eV to phonons, so the emission peaks at 2.48 eV. Of that relaxation, 0.31 eV is the correction for the cell's size, mostly for the ions' polarisation beyond it. The motion and its forces are only those within the cell. By the forces that set off that motion, the phonons' mean energy is 67 meV, and so the Huang–Rhys factor is 11. That makes the band 0.52 eV wide at half its height in the cold, and 0.56 eV at 300 K. The two states' parabolas cross 2.1 eV up, which is the classical barrier to capture without light. Any error in HSE06's gap passes into these energies. Stiff modes rule the phonons' mean energy, so the Huang–Rhys factor is a lower bound. This isn't the light of a transition within Rh's own d or f shells, which wasn't calculated. In our tests of an earlier version of this method in GaN, emission peaks were 0.15 to 0.9 eV too low, or 4 to 26% of its gap.", "Where Rh has a partly filled d or f shell, its levels are less sure, since r²SCAN misplaces such a shell. At a charge of +3 a state with four unpaired electrons lay lowest in PBEsol, but had some of its charge in a band. So the one that was kept, with two unpaired electrons, may be an excited state, and that charge more stable than it seems. At a charge of +5 a state with two unpaired electrons lay lowest in PBEsol, but had some of its charge in a band. So the one that was kept, with no unpaired electrons, may be an excited state, and that charge more stable than it seems. At a charge of −5 the correction for the cell's size is 2.3 eV. It takes the charge as a point, and hasn't been tested here at so high a charge, so what rests on that state is less sure than usual.", "The charge +3 may be stable with another spin, so the level that skips it isn't settled. At a charge of +4, some of the holes are in a bond between the host's own O atoms. In r²SCAN the lowest such bond that we found in the perfect crystal, calculated likewise, has its own level (+2/0) 0.51 eV above the valence-band top. The defect's state in r²SCAN lies 0.47 eV higher than it would with such holes in such bonds far away, so they are taken as the host's, and that method counts no charge from +4 up. Whether a charge more positive than +3 is stable isn't known, since that turns on an energy that this method can't give.", "These numbers aren't settled, and are only for information. The charges that came out stable are +4, +2, +1, 0, −1, −3 and −5. With the Fermi level at the valence-band top, the formation energy came out at −0.41 eV at a charge of +5 and −0.83 eV at +4. Counted from the valence-band top, the runs put the level (+4/+2) at 0.28 eV.", "No formation energy is given at a charge of +3, where the spin that lay lowest in PBEsol had some of its charge in a band, so that the one that was kept may be an excited state.", "O₂ is taken as no richer than at 1000 K and 1 bar, and all else is at 0 K. With the Fermi level less than 0.14 eV above the valence-band top, or less than 1.46 eV below the conduction-band bottom, its energy is below zero, so it would form until it had pushed the Fermi level back.", "The size correction reaches 2.3 eV in the first supercell, so the energy at a charge of −4 and −5 is less sure. The level (−3/−5) lies inside r²SCAN's own conduction band, and would leave the gap if it moved with that edge to HSE06's. Its structure at a charge of +3 and −5 isn't described here, and may differ by bonds that are broken or made. HSE06 often makes so wide a gap too narrow, by a few tenths of an eV or, in the widest, by over 2 eV, so levels may lie further from one edge or both than is given, and one just inside the true gap may be missed. The edges' error also passes into the formation energies of charged states, and of those with a shallow or localised carrier.", "The chemical potentials rest on energies at 0 K in r²SCAN, by our DFT code, of the elements, the host and any competing phases, each relaxed within its symmetry and searched for lower magnetic states in small cells. Those phases were picked from lists of known and predicted crystals by earlier calculations and learned potentials' estimates, so one may have been missed. Unmeasured cells that seem to be only the host with a little of the guest weren't counted.", "The formation energy depends only on the difference between the two chemical potentials, and other pairs may give the same."], "on HSE06": ["Our DFT code then relaxed the perfect cell and 15 of the defect's structures in HSE06, on the same lattice. The perfect cell's atoms moved by up to 0.01 Å, which gained 0.04 eV, and the defect's structures were given the same moves beforehand. The valence-band top and the gap of 5.29 eV are HSE06's by our DFT code for the crystal's own cell, whose atoms were relaxed likewise, but on a k-mesh and with its symmetry kept. That widened the gap by 0.08 eV.", "At a charge of +3, some of the holes are in a bond between the host's own O atoms. In HSE06 the lowest such bond that we found in the perfect crystal, calculated likewise, has its own level (+2/0) 0.67 eV above the valence-band top. The defect's state in HSE06 lies about as low as it would with such holes in such bonds far away, so they are taken as the host's, and that method counts no charge from +3 up. Whether a charge more positive than +1 is stable isn't known.", "At each structure's end our DFT code searched for a lower electronic state, with the net spin free. The atoms were held in that search, so it can miss a state that is lower only once they have moved. At a charge of +5 the state that counts is that search's, with two unpaired electrons, and lies 0.74 eV below the state with no net spin from which the search began, which is part of its gain on relaxing.", "At a charge of +5 the defect was also relaxed from the structure and spin that it has in DD-RSH-CAM, which gave no clearly lower state that it holds tightly. Last, this hybrid relaxed the defect straight from each supplied structure. At −5 that gave the state that counts, whose gain on relaxing is from there.", "With r²SCAN, VASP also relaxed the states that are stable or nearly so in a larger supercell, of 144 atoms whose images lie 12.5 Å apart, and corrected them likewise. That changed their energies by +0.23 eV at +4, +0.15 eV at +3, +0.06 eV at +2, 0.00 eV at +1, +0.02 eV at 0, +0.04 eV at −1, +0.06 eV at −2, +0.12 eV at −3, +0.07 eV at −4 and +0.18 eV at −5. HSE06 wasn't run in that cell, and its energies at those charges are given the same changes. Any other charge takes the change of the nearest one that was repeated.", "As the Fermi level rises through the gap, the defect's charge seems to go from +3 to +1, then 0, then −1, then −2, then −3, then −5. (+3/+1) isn't settled, and came out 0.67 eV above the valence-band top and 4.62 eV below the conduction-band bottom. It takes more than one electron at once (negative U), and there the charge +2 lies 0.32 eV higher. (+1/0) lies 1.05 eV above the valence-band top and 4.24 eV below the conduction-band bottom. (0/−1) lies 1.80 eV above the valence-band top and 3.49 eV below the conduction-band bottom. (−1/−2) lies 4.00 eV above the valence-band top and 1.28 eV below the conduction-band bottom. (−2/−3) lies 4.07 eV above the valence-band top and 1.21 eV below the conduction-band bottom. (−3/−5) lies 5.06 eV above the valence-band top and 0.22 eV below the conduction-band bottom. It takes more than one electron at once (negative U), and there the charge −4 lies 0.53 eV higher.", "Counting from the valence-band top, the study from r²SCAN's energies, in HSE06's gap of 5.21 eV on r²SCAN's structure, has (+4/+2) at 0.28 eV; (+2/+1) at 0.72 eV; (+1/0) at 1.30 eV; (0/−1) at 2.01 eV; (−1/−3) at 4.00 eV; (−3/−5) at 4.87 eV. Not all of that study's levels are settled.", "At a charge of −1, it has 6 O at 1.97 to 2.23 Å, where Zr had 7 O at 2.05 to 2.27 Å (of which 1 O is now 2.88 Å away), and lies 0.3 Å off the site. At a charge of 0, with one unpaired electron and 74% of the atoms' spin on one Rh, it has 6 O at 1.91 to 2.17 Å, where Zr had 7 O at 2.05 to 2.27 Å (of which 1 O is now 2.75 Å away). At a charge of −2, with one unpaired electron and 79% of the atoms' spin on one Rh, it has 6 O at 2.00 to 2.34 Å, where Zr had 7 O at 2.05 to 2.27 Å (of which 1 O is now 2.89 Å away), and lies 0.3 Å off the site. At a charge of +1, with two unpaired electrons and 81% of the atoms' spin on one Rh and one O, it has 6 O at 1.82 to 2.12 Å, where Zr had 7 O at 2.05 to 2.27 Å (of which 1 O is now 2.91 Å away), and lies 0.3 Å off the site. At a charge of −3, it has 4 O at 1.99 to 2.10 Å, where Zr had 7 O at 2.05 to 2.27 Å (of which 3 O are now 3.12 to 3.17 Å away), and lies 0.9 Å off the site.", "The defect's own relaxation in HSE06 gained 1.09 eV at +5, 0.12 eV at +4, 0.09 eV at +3, 0.11 eV at +2, 0.13 eV at +1, 0.04 eV at 0, 0.01 eV at −1, 0.02 eV at −2, 0.02 eV at −3, 0.03 eV at −4 and 0.60 eV at −5.", "At a charge of 0 the defect can capture an electron from the conduction-band bottom, which frees 3.49 eV. The atoms then move, by 1.4 amu^½ Å in mass-weighted distance, and give 0.80 eV to phonons, so the emission peaks at 2.69 eV. Of that relaxation, 0.32 eV is the correction for the cell's size, mostly for the ions' polarisation beyond it. The motion and its forces are only those within the cell. By the forces that set off that motion, the phonons' mean energy is 75 meV, and so the Huang–Rhys factor is 11. That makes the band 0.58 eV wide at half its height in the cold, and 0.61 eV at 300 K. The two states' parabolas cross 2.3 eV up, which is the classical barrier to capture without light. Any error in HSE06's gap passes into these energies. Stiff modes rule the phonons' mean energy, so the Huang–Rhys factor is a lower bound. This isn't the light of a transition within Rh's own d or f shells, which wasn't calculated. This hybrid's light, as it's calculated here, wasn't checked against measurement.", "Where Rh has a partly filled d or f shell, its levels are less sure, since its starting structures and spins come mostly from semilocal functionals, and a hybrid too can misplace such a shell. That near the conduction-band bottom, and at so high a charge, (−3/−5) may not lie in the gap at all, given the error of the correction for the cell's size. At a charge of −5 the correction for the cell's size is 2.4 eV. It takes the charge as a point, and hasn't been tested here at so high a charge, so what rests on that state is less sure than usual.", "The charge −2 is stable by only 0.04 eV, which is within this method's error, so it may not be stable at all. HSE06 often makes so wide a gap too narrow, by a few tenths of an eV or, in the widest, by over 2 eV, so levels may lie further from one edge or both than is given, and one just inside the true gap may be missed.", "The search can miss holes that are trapped on separate anions, and the hybrid was given a further start for them only where its notes say so, on one choice of atoms. So a state with several holes may lie lower than any here, by some tenths of an eV or more, which would move or add levels on the valence band's side."], "on DD-RSH-CAM": ["Our DFT code then relaxed the perfect cell and 14 of the defect's structures in DD-RSH-CAM, on the same lattice. The perfect cell's atoms moved by up to 0.06 Å, which gained 0.17 eV, and the defect's structures were given the same moves beforehand. The valence-band top and the gap of 6.33 eV are DD-RSH-CAM's by our DFT code for the crystal's own cell, whose atoms were relaxed likewise, but on a k-mesh and with its symmetry kept. That widened the gap by 0.17 eV. DD-RSH-CAM's share of exact exchange falls from 100% at short range to 21% at long range, which is the inverse of the crystal's electronic permittivity, and is half way between at 0.3 Å. Where a band edge is made of d levels whose shell isn't full, DD-RSH-CAM's gap can be far too wide: by 1 to 3 eV in the monoxides from MnO to NiO (Liu et al., 2020, J. Phys.: Condens. Matter 32, 015502). In our tests it is 0.7 eV too wide in TiO₂, whose shell is empty, and in LiCoO₂, whose cobalt has no moment, it is 6.5 eV where HSE06 gives 4.2.", "At a charge of +3, some of the holes are in a bond between the host's own O atoms. In DD-RSH-CAM the lowest such bond that we found in the perfect crystal, calculated likewise, has its own level (+2/0) 1.36 eV above the valence-band top. The defect's state in DD-RSH-CAM lies about as low as it would with such holes in such bonds far away, so they are taken as the host's, and that method counts no charge from +3 up. At a charge of +5 the last holes include some on the host's atoms, up to 6.8 Å from the guest. Their level of 0.85 eV is hardly deeper, if at all, than that of a hole in the perfect crystal, which we estimate at 1.12 eV. So that charge isn't counted. Whether a charge more positive than +1 is stable isn't known.", "At each structure's end our DFT code searched for a lower electronic state, with the net spin free. The atoms were held in that search, so it can miss a state that is lower only once they have moved. At a charge of +5 the state that counts is that search's, with six unpaired electrons, and lies 0.04 eV below the state with two unpaired electrons from which the search began, which is part of its gain on relaxing.", "Last, this hybrid relaxed the defect straight from each supplied structure. At −5 that gave the state that counts, whose gain on relaxing is from there.", "With r²SCAN, VASP also relaxed the states that are stable or nearly so in a larger supercell, of 144 atoms whose images lie 12.5 Å apart, and corrected them likewise. That changed their energies by +0.23 eV at +4, +0.15 eV at +3, +0.06 eV at +2, 0.00 eV at +1, +0.02 eV at 0, +0.04 eV at −1, +0.06 eV at −2, +0.12 eV at −3, +0.07 eV at −4 and +0.18 eV at −5. DD-RSH-CAM wasn't run in that cell, and its energies at those charges are given the same changes. Any other charge takes the change of the nearest one that was repeated.", "As the Fermi level rises through the gap, the defect's charge seems to go from +5 to +3, then +1, then 0, then −1, then −2, then −3, then −5. (+5/+3) isn't settled, and came out 0.85 eV above the valence-band top and 5.48 eV below the conduction-band bottom. It takes more than one electron at once (negative U), and there the charge +4 lies 0.25 eV higher. (+3/+1) isn't settled, and came out 1.37 eV above the valence-band top and 4.95 eV below the conduction-band bottom. It takes more than one electron at once (negative U), and there the charge +2 lies 0.17 eV higher. (+1/0) lies 1.70 eV above the valence-band top and 4.63 eV below the conduction-band bottom. (0/−1) lies 2.24 eV above the valence-band top and 4.09 eV below the conduction-band bottom. (−1/−2) lies 4.42 eV above the valence-band top and 1.91 eV below the conduction-band bottom. (−2/−3) lies 4.98 eV above the valence-band top and 1.35 eV below the conduction-band bottom. (−3/−5) lies 5.89 eV above the valence-band top and 0.44 eV below the conduction-band bottom. It takes more than one electron at once (negative U), and there the charge −4 lies 0.49 eV higher.", "Counting from the valence-band top, the study from r²SCAN's energies, in HSE06's gap of 5.2 eV, has (+4/+2) at 0.28 eV; (+2/+1) at 0.72 eV; (+1/0) at 1.30 eV; (0/−1) at 2.01 eV; (−1/−3) at 4.00 eV; (−3/−5) at 4.87 eV. That puts (+4/+2) 4.93 eV, (+2/+1) 4.49 eV, (+1/0) 3.91 eV, (0/−1) 3.20 eV, (−1/−3) 1.20 eV and (−3/−5) 0.34 eV below HSE06's conduction-band bottom. Not all of that study's levels are settled.", "At a charge of −1, it has 6 O at 1.96 to 2.23 Å, where Zr had 7 O at 2.05 to 2.30 Å (of which 1 O is now 2.90 Å away), and lies 0.3 Å off the site. At a charge of 0, with one unpaired electron and 78% of the atoms' spin on one Rh, it has 6 O at 1.90 to 2.17 Å, where Zr had 7 O at 2.05 to 2.30 Å (of which 1 O is now 2.80 Å away), and lies 0.3 Å off the site. At a charge of −2, with one unpaired electron and 83% of the atoms' spin on one Rh, it has 6 O at 2.01 to 2.33 Å, where Zr had 7 O at 2.05 to 2.30 Å (of which 1 O is now 2.90 Å away), and lies 0.3 Å off the site. At a charge of +1, with two unpaired electrons and 83% of the atoms' spin on one O and one Rh, it has 6 O at 1.92 to 2.04 Å, where Zr had 7 O at 2.05 to 2.30 Å (of which 1 O is now 2.88 Å away), and lies 0.3 Å off the site. At a charge of −3, it has 4 O at 2.00 to 2.13 Å, where Zr had 7 O at 2.05 to 2.30 Å (of which 3 O are now 3.11 to 3.18 Å away), and lies 0.9 Å off the site.", "The defect's own relaxation in DD-RSH-CAM gained 2.81 eV at +5, 0.37 eV at +4, 0.22 eV at +3, 0.57 eV at +2, 0.40 eV at +1, 0.06 eV at 0, 0.02 eV at −1, 0.04 eV at −2, 0.07 eV at −3, 0.09 eV at −4 and 0.70 eV at −5.", "At a charge of 0 the defect can capture an electron from the conduction-band bottom, which frees 4.09 eV. The atoms then move, by 1.2 amu^½ Å in mass-weighted distance, and give 0.87 eV to phonons, so the emission peaks at 3.22 eV. Of that relaxation, 0.34 eV is the correction for the cell's size, mostly for the ions' polarisation beyond it. The motion and its forces are only those within the cell. By the forces that set off that motion, the phonons' mean energy is 78 meV, and so the Huang–Rhys factor is 11. That makes the band 0.61 eV wide at half its height in the cold, and 0.64 eV at 300 K. The two states' parabolas cross 3.0 eV up, which is the classical barrier to capture without light. Any error in DD-RSH-CAM's gap passes into these energies. Stiff modes rule the phonons' mean energy, so the Huang–Rhys factor is a lower bound. This isn't the light of a transition within Rh's own d or f shells, which wasn't calculated. This hybrid's light, as it's calculated here, wasn't checked against measurement.", "Where Rh has a partly filled d or f shell, its levels are less sure, since its starting structures and spins come mostly from semilocal functionals, and a hybrid too can misplace such a shell. At a charge of +5 the correction for the cell's size is 0.7 eV. It takes the charge as a point, and hasn't been tested here at so high a charge, so what rests on that state is less sure than usual.", "The search can miss holes that are trapped on separate anions, and the hybrid was given a further start for them only where its notes say so, on one choice of atoms. So a state with several holes may lie lower than any here, by some tenths of an eV or more, which would move or add levels on the valence band's side.", "No charge more positive than +5 was calculated, though it may reach one, so a level may be missing, and the formation energy too high."]}, "run_times": ["HSE06 single point, with a search for lower states, in our DFT code, 2 runs (72 atoms): 295 to 300 s each on 8 vCPUs (AMD EPYC, Intel Xeon).", "HSE06 relaxation, with a search for lower states, in our DFT code, 16 runs (72 atoms): 188 to 7,268 s each on 8 vCPUs (AMD EPYC, Intel Xeon).", "HSE06 band edges of the host in our DFT code (12 atoms): 12 s on 16 vCPUs (AMD EPYC).", "HSE06 relaxation of the host's own cell in our DFT code (12 atoms): 41 s on 8 vCPUs (AMD EPYC).", "HSE06 band edges of the host in our DFT code (12 atoms): 31 s on 8 vCPUs (Intel Xeon).", "DD-RSH-CAM single point, with a search for lower states, in our DFT code, 2 runs (72 atoms): 439 to 706 s each on 8 vCPUs (AMD EPYC, Intel Xeon).", "DD-RSH-CAM relaxation, with a search for lower states, in our DFT code, 16 runs (72 atoms): 479 to 14,718 s each on 8 vCPUs (AMD EPYC, Intel Xeon).", "DD-RSH-CAM band edges of the host in our DFT code (12 atoms): 20 s on 16 vCPUs (AMD EPYC).", "DD-RSH-CAM relaxation of the host's own cell in our DFT code (12 atoms): 230 s on 8 vCPUs (Intel Xeon).", "DD-RSH-CAM band edges of the host in our DFT code (12 atoms): 51 s on 8 vCPUs (AMD EPYC).", "HSE06 single point of a reference in our DFT code, 2 runs (1 to 2 atoms): 18 to 41 s each on 8 vCPUs (AMD EPYC).", "r²SCAN single point, with a search for lower states, in our DFT code, 8 runs (72 atoms): 36 to 227 s each on 8 vCPUs (AMD EPYC, Intel Xeon).", "r²SCAN single point of a reference in our DFT code, 2 runs (1 to 2 atoms): 3 to 8 s each on 8 vCPUs (AMD EPYC).", "G₀W₀ of the host in our DFT code (12 atoms): 22 s on 16 vCPUs (AMD EPYC).", "G₀W₀ of a doped supercell in our DFT code, 2 runs (72 atoms): 116 to 187 s each on 16 vCPUs (Intel Xeon)."]}